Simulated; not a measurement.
{"formula": "Pb2(SO4)F2", "space_group": "C2/c", "property": "point defect", "of": {"defect": "O vacancy", "site": ["O", "8f", -0.0054, 0.2562, 0.6077]}, "method": {"name": "HSE06 supercell at one k-point, with the atoms held where r²SCAN left them after a search in PBEsol, and corrected for its size", "program": "VASP 6.6.1, with our DFT code for the band gap and the permittivities, and pydefect 0.10.1 for the correction", "known_error": "Seven anion vacancies' levels were 0.5 eV from measured ones on average."}, "notes": ["Only the nearest neighbours are listed, so longer bonds may be left out.", "In such a compound of Pb, HSE06's gap may be too wide as well as too narrow, and the levels' depths err with it.", "The remaining notes are on the crystal's structure and ground state.", "The gap in r²SCAN is typically 20 to 30% too narrow, by our tests.", "With spin–orbit coupling a gap in r²SCAN is usually too narrow, so it needn't be nearer the real one than the gap without."], "caution": "Some of these results are doubtful; see the notes after them.", "structure": {"cell": {"a": 14.317, "b": 4.434, "c": 8.643, "beta": 107.91}, "sites": [["Pb", "8f", 0.155, -0.0118, 0.0765], ["S", "4e", 0, 0.5463, 0.25], ["O", "8f", -0.0054, 0.2562, 0.6077], ["O", "8f", 0.0899, 0.3609, 0.2874], ["F", "8f", 0.2471, 0.4677, 0.1209]], "relaxed_in": "r²SCAN", "starting_structure": "a measured one from the Crystallography Open Database"}, "values": {"host_band_gap_eV": 5.05, "stable_charges": [2, 0], "further_charges_may_be_stable": true, "transition_levels": [{"charges": "+2/0", "above_valence_band_eV": 1.62, "below_conduction_band_eV": 3.43}]}, "ground_state": {"method": "r²SCAN", "program": "our DFT code", "energy_above_hull_meV_per_atom": 0, "magnetic_order": "none"}, "notes_on_the_results": {"notes": ["Charges from +2 to 0 were calculated, in a supercell of 54 atoms whose images lie 9.6 Å apart. There, at one mean-value k-point, away from Γ, VASP relaxed seven defect structures with PBEsol, and then, with r²SCAN, the best at each charge that the defect held. A relaxation stops, often at its first step in the second functional, once it is predicted to gain under 4 meV more in the first or 8 meV in the second, and that gain is counted. One that runs out of steps may have up to 50 meV left. The size correction (after Kumagai and Oba) uses a static permittivity of 20 to 40 by axis. Of two sites it is on the one that is lowest at a charge of +2, by 1.61 eV in PBEsol. Its other charges were started only there, and on another site its levels may differ.", "VASP then ran HSE06 on three of the defect's structures and on the perfect cell, with the atoms held. Those are the states that were stable in r²SCAN or might become so, and the hybrid hasn't tested any other charge. The valence-band top is the perfect cell's highest level, moved by r²SCAN's step from its k-point to the true top, and the gap of 5.1 eV is HSE06's by our DFT code. These values leave out spin–orbit coupling, which narrows the ground state's gap by 0.52 eV.", "As the Fermi level rises through the gap, the defect's charge goes from +2 to 0. (+2/0) lies 1.62 eV above the valence-band top and 3.43 eV below the conduction-band bottom. It takes more than one electron at once (negative U), and there the charge +1 lies 0.42 eV higher. No negative state was found to be stable in the gap.", "Counting from the valence-band top, the study from r²SCAN's energies, in the same gap, has (+2/0) at 1.47 eV.", "At a charge of +2, one S atom nearby moves 1.0 Å away from the site, and then has 4 O at 1.43 to 1.69 Å. At a charge of 0, its nearest S (at first 1.49 Å away) moves about 0.1 Å inwards.", "At a charge of 0, HSE06 leaves a force of 0.8 eV/Å, net of any in the perfect cell, on an atom, so that state might gain up to some tenths of an eV by relaxing.", "No run was made at a negative charge, since the search stops where PBEsol shows no level of the defect's own for more electrons, so such a state isn't ruled out.", "The study in r²SCAN has these doubts, which the hybrid hasn't tested. With the Fermi level at the conduction-band bottom, F on O's site and a distant vacancy of F together cost 3.6 eV less, so there this vacancy may turn into such a pair."]}, "run_times": {"this_property": ["Our DFT code, r²SCAN single point (18 atoms, 36 k-points): 10 s on 4 vCPUs (AMD EPYC).", "Our DFT code, r²SCAN single point (18 atoms, 144 k-points): 8 s on 16 vCPUs (AMD EPYC).", "Our DFT code, HSE06 single point with band energies (18 atoms, 30 k-points, bands at 3 k-points): 94 s on 16 vCPUs (AMD EPYC).", "Our DFT code, r²SCAN single point with band energies (18 atoms, 80 k-points, bands at 4 k-points): 16 s on 4 vCPUs (AMD EPYC).", "Our DFT code, r²SCAN DFPT Γ-point phonons, permittivity and Born charges with their ground state (18 atoms, 36 k-points, further k-points of its own for the field's response): 27 s on 16 vCPUs (AMD EPYC).", "pydefect, finite-size charge corrections, 9 runs: 2 to 3 s each on 4 vCPUs, summing to 19 s.", "Its runs, timed or not, include those on the perfect crystal, and the semilocal search for the defect's structures."]}}